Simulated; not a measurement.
{"property": "core-level binding energies and their shifts (XPS)", "surface": "bare α-Al₂O₃(0001)", "species": "Si2Cl6 (hexachlorodisilane), adsorbed whole. 2 of its Cl are each bonded to 1 Al of the surface.", "structure_from": "r²SCAN+rVV10 in our DFT code relaxed it, after a search with a learned potential. It's the lowest structure found in which the adsorbate stays whole, but the search also met a lower product of a reaction. In that functional it lies at -1.01 eV from the clean slab and the free adsorbate.", "series": ["Core levels after adsorption of Si2Cl6 on bare oxides, changing the oxide", "Core levels after adsorption of Si2Cl6 on α-Al₂O₃(0001), changing how the surface is ended"], "slab": "The slab was cut from the bulk crystal, with 4 Al–O₃–Al layers, of which the lowest is held. Its back is bare and relaxed. Here its cell has 56 Al, 84 O, 2 Si and 6 Cl in all, on 1.37 nm², which makes 0.73 of the added species per nm².", "definition": "A binding energy is the energy that takes one electron out of that atom's core shell, with the other electrons relaxed and the nuclei held, as in the main line of an X-ray photoelectron spectrum (XPS). It counts from the clean face's vacuum level, with the substrate's own lines held where they are on the clean face, as spectra are aligned in practice. A measured spectrum counts from the sample's Fermi level, and so lies several eV lower, so it's the distances between the lines here, the substrate's included, that compare with one. A shift is this line less the other, so that a positive one is a higher binding energy. Its initial-state part is the change in the depth of the shell's Kohn–Sham level without a hole, and its final-state part is the rest, which is negative where the hole is better screened. Satellites, multiplets and vibrations are left out.", "method": "Plane-wave PAW DFT in VASP 6.6.1, in r²SCAN, HSE06 and PBEsol, all on that one structure, with a cutoff of 450 eV, real-space projectors, Gaussian smearing of 0.05 eV, the Γ point, and the Coulomb kernel cut off across the vacuum. The PAW files are Al_GW, O, Si_GW and Cl_GW. Each energy is the difference of two self-consistent total energies, with and without the hole (ΔSCF). The hole is spherical and has no spin, and the rest of the core is frozen. The runs have no spin. The electron leaves the slab. Our own classical correction turns the thin slab, with a hole in every cell, into a thick solid with one hole. It treats the hole as a charge in a layered dielectric (after Komsa and Pasquarello, Phys. Rev. Lett. 110, 095505, 2013), whose permittivity is the slab's own answer to a field in r²SCAN. With a hole the bands' fillings are held, with few or no empty bands, so VASP's warnings of too few bands and of their order are expected. The energy is minimised until a step gains under 3 meV, or for at most 16 steps (twice, if those still gain over 30), in PBEsol from the ground state's orbitals, and then in each other functional from the last one's. That aims at the state which grows out of the ground state, though where the hole pulls an empty level down, electrons can drift into it. Charges are Bader's, from critic2, and count the hole's own. They're only a rough guide to a shift, since a hole makes its atom's basin swell, and the border between two atoms of one element moves easily. So a species' gain of Bader electrons overstates what the hole draws from the slab, most of all where its atom is bonded to the surface. A bond here is a distance within about 0.4 Å of the sum of two covalent radii.", "scale": "The calculation gives only differences, so each functional is made to match one measured line of each element, which no shift depends on: Si 2p3/2 at 107.1 eV in SiH4 gas (our estimate from the 107.3 eV that Ozaki et al., 2016 give for Si 2p, which we take for the doublet's centre); Cl 2p3/2 at 207.39 eV in HCl gas (as given by Beach, 1985); Al 2p3/2 at 72.7 eV from the Fermi level in aluminium (as given by Preobrajenski et al., 2021), with HSE06 made to match r²SCAN on AlCl3 gas instead; O 1s at 539.9 eV in H2O gas (as given by Ozaki et al., 2016). ", "known_errors": "Our lab check was on OH, water and small molecules on oxides, half of them on TiO₂. r²SCAN missed 14 measured shifts between two lines of one element in one sample by 0.30 eV on average, or 11% of their mean size (HSE06 by 0.31 eV and PBEsol by 0.29 eV), and by 1.1 at most, and had the right sign in 14 of the 14 of 0.2 eV or more. It missed 4 distances between lines of unlike elements by 0.34 eV on average, or 0.16% (HSE06 by 0.26 eV and PBEsol by 0.53 eV), and by 0.5 at most. That met our own marks. It had no case like this one, with such a species on this sort of substrate, so these values' errors may be larger. The scale of Al is set in a metallic crystal, and carries over to other materials less well. On such scales r²SCAN's binding energies of gases were off from measurements by -0.1 to +0.1 eV for Sn, -1.2 to -0.3 eV for Ti, -1.1 to -0.3 eV for Cr, +0.3 to +0.4 eV for Fe and +0.2 to +0.9 eV for Co (at most 0.3%), and no other element was tested. A distance between such a line and another element's has that error too, and shifts between like compounds should be surer. On the molecules by which we chose the PAW files, r²SCAN's shifts differed on average from those of all-electron PySCF, whose whole core relaxes, by 0.18 eV for Si (7%; 6 molecules; 0.11 eV in the final-state part alone), 0.09 eV for Cl (3%; 7 molecules; 0.03 eV in the final-state part alone), 0.15 eV for Al (6%; 6 molecules; 0.09 eV in the final-state part alone) and 0.03 eV for O (2%; 8 molecules; 0.05 eV in the final-state part alone). In tests on a few insulators and semiconductors, a line moved by 0.03 eV on average and 0.16 at most with the holes twice as far apart, at the same coverage (21 holes, in PBEsol); by 0.03 eV on average and 0.10 at most with a thicker slab (9 holes, in PBEsol); by 0.01 eV on average and 0.08 at most with a finer k-mesh (15 holes, in PBEsol); by 0.03 eV on average and 0.13 at most with a cutoff of 600 eV and exact projectors (9 holes, in r²SCAN). Between our thin slabs of one compound, the distance of the substrate's own lines from each other varies by up to about 0.4 eV (0.7 in SrTiO₃). No shift of a surface species from a free molecule was checked against measurements, and such a one also has the error of the face's vacuum level. The lines are for this coverage, and include the field of the species in the other cells. In three PBEsol tests outside metals, a quarter of the coverage moved a line by 0.14 to 0.37 eV, or 14 to 27% of the species' change to the vacuum level. A line also depends on its structure: bonds 0.02 Å shorter moved one molecule's Hf 4f by 0.22 eV.", "substrate": {"about": "Its own lines are of a hole on one atom near the clean slab's middle, which is only 3 Å under its outermost atoms, moved by their initial-state shifts to the mean of that element's atoms there.", "binding_energy_eV": {"Al 2p3/2": {"r²SCAN": 78.69, "HSE06": 78.57, "PBEsol": 78.47}, "O 1s": {"r²SCAN": 535.34, "HSE06": 535.24, "PBEsol": 535.46}}, "electronic_permittivity_in_the_slab's_middle_in_r²SCAN": 3.2, "change_of_the_vacuum_level_from_the_clean_face's_in_r²SCAN_eV": -0.61}, "lines": [{"line": "Si 2p3/2", "atom": "Si1", "which_is": "Si in Si2Cl6, bonded to 3 Cl and Si", "atoms_like_it_with_itself": 2, "bond_lengths_ang": {"Cl": [2.01, 2.03, 2.07], "Si": [2.37]}, "height_over_the_clean_face's_outermost_heavy_atom_ang": 3.6, "binding_energy_eV": {"r²SCAN": 109.18, "HSE06": 109.33, "PBEsol": 108.96}, "shifts": [{"from": "free Si2Cl6's Si bonded to 3 Cl and Si", "eV": {"r²SCAN": 0.0, "HSE06": 0.04, "PBEsol": -0.09}, "initial-state_part_in_r²SCAN_eV": 0.92, "final-state_part_in_r²SCAN_eV": -0.92}], "in_r²SCAN": {"bader_charge_without_and_with_the_hole_e": [2.2, 1.37], "species'_gain_of_bader_electrons_with_the_hole": 0.15, "correction_for_the_hole's_images_already_included_eV": 2.68}}, {"line": "Cl 2p3/2", "atom": "Cl2", "which_is": "Cl in Si2Cl6, bonded to Si, and to Al of the surface", "atoms_like_it_with_itself": 2, "bond_lengths_ang": {"Si": [2.07], "surface Al": [2.6]}, "height_over_the_clean_face's_outermost_heavy_atom_ang": 2.7, "binding_energy_eV": {"r²SCAN": 206.62, "HSE06": 206.62, "PBEsol": 206.51}, "shifts": [{"from": "free Si2Cl6's Cl bonded to Si", "eV": {"r²SCAN": 0.16, "HSE06": 0.16, "PBEsol": 0.09}, "initial-state_part_in_r²SCAN_eV": 1.15, "final-state_part_in_r²SCAN_eV": -0.99}], "in_r²SCAN": {"bader_charge_without_and_with_the_hole_e": [-0.75, -0.03], "species'_gain_of_bader_electrons_with_the_hole": 0.1, "range_of_the_like_atoms'_initial-state_shifts_from_this_one_eV": [0.0, 0.11], "correction_for_the_hole's_images_already_included_eV": 2.64}}, {"line": "Cl 2p3/2", "atom": "Cl3", "which_is": "Cl in Si2Cl6, bonded to Si", "atoms_like_it_with_itself": 4, "bond_lengths_ang": {"Si": [2.01]}, "height_over_the_clean_face's_outermost_heavy_atom_ang": 2.7, "binding_energy_eV": {"r²SCAN": 206.25, "HSE06": 206.25, "PBEsol": 206.16}, "shifts": [{"from": "free Si2Cl6's Cl bonded to Si", "eV": {"r²SCAN": -0.21, "HSE06": -0.21, "PBEsol": -0.26}, "initial-state_part_in_r²SCAN_eV": 0.68, "final-state_part_in_r²SCAN_eV": -0.89}], "in_r²SCAN": {"bader_charge_without_and_with_the_hole_e": [-0.71, 0.01], "species'_gain_of_bader_electrons_with_the_hole": 0.09, "range_of_the_like_atoms'_initial-state_shifts_from_this_one_eV": [-0.02, 0.04], "correction_for_the_hole's_images_already_included_eV": 2.66}}, {"line": "Al 2p3/2", "atom": "Al4", "which_is": "surface Al bonded to 3 O, and to Cl of the species", "atoms_like_it_with_itself": 2, "bond_lengths_ang": {"O": [1.7, 1.7, 1.7], "species Cl": [2.5]}, "height_over_the_clean_face's_outermost_heavy_atom_ang": 0.2, "binding_energy_eV": {"r²SCAN": 78.84, "HSE06": 78.79, "PBEsol": 78.68}, "shifts": [{"from": "the substrate's own line", "eV": {"r²SCAN": 0.14, "HSE06": 0.22, "PBEsol": 0.21}, "initial-state_part_in_r²SCAN_eV": -0.13, "final-state_part_in_r²SCAN_eV": 0.27}], "in_r²SCAN": {"bader_charge_without_and_with_the_hole_e": [2.45, 2.88], "correction_for_the_hole's_images_already_included_eV": 2.36}}], "agreement_of_the_functionals": {"shifts_whose_sign_they_agree_on": 2, "shifts_whose_sign_they_disagree_on": 0, "other_shifts_within_0.1_eV_of_zero_in_one_or_more": 2, "their_mean_span": "0.08 eV, or 64% of the shifts' mean size"}, "clean_face's_top_atoms'_binding_energies_in_r²SCAN_eV": ["Al bonded to 3 O, 0.0 Å deep: 79.04", "Al bonded to 6 O, 1.0 Å deep: 78.19", "Al bonded to 6 O, 1.3 Å deep: 78.65"], "structure": {"about": "In Å, with z along the outward normal. The atoms with lines are numbered, and the rest of the species and the slab's nearest atoms follow.", "cell_ang": [[12.576, 0.0, 0.0], [-6.288, 10.891, 0.0], [0.0, 0.0, 23.0]], "atoms": ["Si1 0.00 0.00 0.00", "Cl2 1.31 1.32 -0.91", "Cl3 0.11 -1.82 -0.85", "Al4 -2.67 2.41 -3.41", "Cl -2.75 1.15 1.95", "Si -2.24 0.78 0.02", "Cl -2.47 2.63 -0.92", "Cl -3.48 -0.57 -0.80", "Cl 0.62 -0.10 1.94", "O -1.11 1.82 -3.73", "O -2.95 4.05 -3.73", "O -3.96 1.36 -3.73", "Al 1.80 0.86 -3.43", "O -2.46 0.78 -5.88", "O -1.37 3.41 -5.88", "O -4.19 3.04 -5.88", "Al -3.57 -0.16 -4.59", "Al -4.46 4.48 -4.59", "Al 0.01 2.92 -4.60", "O -0.38 4.44 -3.72", "O -2.05 -0.59 -3.72", "O 1.54 2.50 -3.75", "Al -1.78 4.99 -4.87", "O -5.59 3.38 -3.72", "O -0.20 -2.85 -3.74", "Al -0.88 0.35 -4.89", "Al -5.36 1.90 -4.87", "O -4.69 -1.28 -3.72", "O 0.52 -0.20 -3.74", "Al -2.68 2.41 -6.75", "Al -1.78 -2.25 -3.66"]}, "run_times": ["the ground state of a slab in VASP, in PBEsol and then r²SCAN and then HSE06, with its answer to a field (148 atoms): 2,460 s on 16 vCPUs (Intel Xeon).", "a core hole of a slab in VASP, in PBEsol and then r²SCAN and then HSE06, 4 runs (148 atoms): 928 to 2,266 s each on 16 vCPUs (AMD EPYC)."]}